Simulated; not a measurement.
{"formula": "YIr", "space_group": "Pm-3m", "property": "phonon-limited electrical resistivity", "method": {"name": "An attempt at harmonic phonons and their coupling to each spin's electrons by linear response in PBEsol, without spin–orbit coupling", "program": "dft", "known_error": "It leaves out magnons and disorder of the spins, and in our tests it gave 0.24 to 0.79 times the measured resistivities of seven magnets that are ordered at 300 K, and Fe's current a polarisation of 21%, against 77% measured in a film (arXiv:2412.20531)."}, "notes": ["It's in PBEsol since the DFT code's linear response in r²SCAN doesn't take magnets."], "caution": "The crystal's structure or ground state is in some doubt; see the notes after the results.", "values": {"resistivity_300K_microohm_cm": null}, "structure": {"cell": {"a": 3.417}, "sites": [["Y", "1a", 0, 0, 0], ["Ir", "1b", 0.5, 0.5, 0.5]], "relaxed_in": "r²SCAN", "starting_structure": "a measured one from the Crystallography Open Database"}, "ground_state": {"method": "r²SCAN", "program": "dft", "energy_above_hull_meV_per_atom": 0, "magnetic_order": "antiferromagnetic", "kind_of_order_is_decided_in_this_method": false}, "notes_on_the_results": {"notes": ["No value is given. PBEsol loses its moments, so the response would be of another state than the ground state's. Either state may be the real one.", "The remaining notes are on the crystal's structure and ground state.", "The magnetic order is undecided, since the lowest states are too close to rank with confidence. DFT often gives a metal weak moments that the real one lacks, so this one's may not be real.", "In its magnetic order, a distortion strains the crystal by up to 0.9%, which is averaged out in the structure that is given."]}, "run_times": {"this_property": ["PBEsol single point (4 atoms, 128 k-points, spin-polarised): 7 s on 4 vCPUs (AMD EPYC).", "PBEsol relaxation, 2 runs (4 atoms, 5 steps): 12 s (486 k-points, spin-polarised) and 17 s (2,700 k-points) on 4 vCPUs (AMD EPYC).", "PBEsol relaxation (4 atoms, 2,700 k-points, spin-polarised, 2 steps): 9 s on 16 vCPUs (AMD EPYC).", "Together these used 4.8 vCPU-minutes."]}}